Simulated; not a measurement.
{"material": "Pm-3m PrMg(100) on Pm-3m TbZn(100)", "family": "joints between two conductors", "design": {"substrate": "TbZn", "film": "PrMg", "fit": 1}, "method": "One abrupt interface between two stoichiometric slabs in vacuum, at 0 K, with the film strained to the substrate. Indices are on the axes of each space group's standard setting. Each crystal was relaxed beforehand in r²SCAN+rVV10 in VASP. The learned potential PET-MAD ranked its faces and endings, and with D3 chose the arrangement, and but for magnetic metals and some other magnets set the film's thinning and inner displacements and each slab's far face, which DFT holds as they are. r²SCAN+rVV10 in our DFT code (PAW, 480 eV, dipole correction) relaxed up to 6 Å on each side of the interface, and the same atoms of each slab alone, for up to three pairs of endings. The values are those of the pair with the highest work of separation less the cost of its two cuts, which is the potential's less what the bare slabs gain in DFT.", "check_against_measurements": {"summary": "The works were compared with published values for 30 pairs. The 6 pairs of solid elements, whose values rest on estimated surface energies, were 0.27 J/m² off (root mean square), but the 24 of a metal on a carbide, nitride or boride, mostly measured as liquid drops and then raised by 28% (the median by which the solid metals' calculated surface energies exceed their liquids' measured surface tensions), were 1.3 J/m² too high on average, and their differences hardly beat predicting none (1.15 against 1.26 J/m²). The work functions of 41 faces, nearly all of elements, were 0.31 eV off, and 0.11 eV too low on average. Works between other compounds, and the distance, are unchecked. About a fifth of the library was added after this comparison: most of its magnets, ordered alloys and semimetals, every crystal of over 24 atoms, and those with Pr, Nd or a noble gas.", "properties": {"work of separation": {"bar": "missed, with an error in a change of 1.18 J/m², against a bar of 0.45 and 1.44 for predicting no change", "least_change_taken_as_resolved": "1.45 J/m²"}, "contact potential": {"bar": "missed, with an error in a change of 0.41 eV, against a bar of 0.30 and 0.82 for predicting no change", "least_change_taken_as_resolved": "0.45 eV"}}}, "known_limit": "Where our DFT code holds a lanthanide's 4f shell in the core, it uses pslibrary's PAW files with an added f projector. That projector was set by agreement with VASP, so a repeat in VASP isn't wholly independent.", "warnings": ["The 4f electrons of Pr and Tb are held in the core, as for a trivalent atom, by pslibrary's PAW files with an added f projector that was set by agreement with VASP.", "Nothing tests how far the two crystals would react in time, or whether this interface could be grown. Other faces, endings or oxygen contents can give very different values."], "substrate": {"formula": "TbZn", "space_group": "Pm-3m", "lattice_lengths_A": [3.546, 3.546, 3.546], "face": "(100)", "cells_in_the_ending": 1, "outer_planes_before_relaxing": "Zn, Tb at 1.8 Å", "on_the_relaxed_bare_face": "each element's outermost atom lies at a depth of 0.0 Å for Zn and 1.7 Å for Tb", "bare_work_function_eV": 4.33}, "film": {"formula": "PrMg", "space_group": "Pm-3m", "lattice_lengths_A": [3.909, 3.909, 3.909], "face": "(100)", "cells_in_the_ending": 1, "outer_planes_before_relaxing": "Pr, Mg at 2.0 Å", "on_the_relaxed_bare_face": "each element's outermost atom lies at a depth of 0.0 Å for Pr and 1.9 Å for Mg", "note": "The lattice lengths are the unstrained crystal's, and the bare levels the strained film's.", "bare_work_function_eV": 2.58}, "fit": "4 cells of PrMg(100) on 5 of TbZn(100), with [001] along [012], in 62.9 Å² and 64 atoms; the film is strained by +1.4% and +1.4% in the plane and −2.6% along its normal", "values": {"work_of_separation_J_per_m2": 2.21, "shortest_distance_across_A": 2.92, "contact_potential_eV": -1.75}, "standard_errors": {"work_of_separation_J_per_m2": 0.07, "contact_potential_eV": 0.48, "shortest_distance_across_A": 0.18}, "definitions": {"work_of_separation_J_per_m2": "The energy to part the interface into two relaxed slabs, with the film still strained.", "shortest_distance_across_A": "The shortest distance between an atom of the substrate and one of the film.", "contact_potential_eV": "The film's work function less the substrate's, on the bare faces that join.", "standard_errors": "Rough allowances for tied endings, a field in a slab, charge in r²SCAN's bands or a semimetal's gap on the k-mesh. They aren't statistical, and leave out the method's own error."}, "search": ["the learned potential PET-MAD, with D3's dispersion, relaxed 32 placings of 4 pairs of endings, and has a work of separation of 2.15 J/m² for this one", "TbZn ends, before relaxing and in one cell of its face, in Zn, Tb at 1.8 Å", "PrMg ends, before relaxing and in one cell of its face, in Pr, Mg at 2.0 Å", "the potential has no spin, and was given Y in place of Tb and La in place of Pr"], "other_endings": ["in the same DFT with PrMg ending in Mg, Pr at 2.0 Å, which ranks 0.14 J/m² behind: contact potential −0.79 eV and work of separation 2.07 J/m², with a bare work function of 3.54 eV for PrMg and Mg–Zn nearest across (its joined cell's furthest atom, of Pr, moved 0.88 Å; less sure, for a slab that may have changed form)", "in the same DFT with TbZn ending in Tb, Zn at 1.8 Å and PrMg ending in Mg, Pr at 2.0 Å, which ranks 0.57 J/m² behind: contact potential +0.40 eV and work of separation 1.62 J/m², with a bare work function of 3.13 eV for TbZn, a bare work function of 3.54 eV for PrMg and Mg–Tb nearest across (its joined cell's furthest atom, of Mg, moved 0.64 Å; less sure, for a slab that may have changed form)", "another pair of endings ties with the first, in this ranking or in the potential's alone, so its values could have come first"], "bonding": "shortest distance across 2.92 Å (Pr–Zn, the film's atom first); contacts within 1.17 times their covalent radii and 0.7 Å of both atoms' shortest: Pr–Zn 25.4 per nm² at 2.92–3.53 Å", "structure": {"cell_A": [[3.546, 7.092, 0.0], [-7.092, 3.546, 0.0], [0.0, 0.0, 38.4]], "symbols": "Tb Zn Tb Zn Tb Zn Tb Zn Tb Zn Tb Zn Tb Zn Tb Zn Tb Zn Tb Zn Tb Zn Tb Zn Tb Zn Tb Zn Tb Zn Tb Zn Tb Zn Tb Zn Tb Zn Tb Zn Mg Pr Mg Pr Mg Pr Mg Pr Mg Pr Mg Pr Mg Pr Mg Pr Mg Pr Mg Pr Mg Pr Mg Pr", "substrate_atoms": 40, "positions_from_the_learned_potential_A": [[-3.55, 3.54, 7.1], [-1.77, 5.32, 8.74], [-3.55, 3.55, 10.58], [-1.77, 5.32, 12.35], [-3.55, 3.55, 14.12], [-1.67, 5.33, 15.92], [-3.69, 3.5, 17.58], [-1.87, 4.91, 19.23], [-3.55, 7.09, 7.1], [-1.77, 8.87, 8.74], [-3.55, 7.09, 10.58], [-1.77, 8.87, 12.35], [-3.55, 7.09, 14.12], [-1.77, 8.78, 15.92], [-3.49, 6.95, 17.56], [-2.19, 8.93, 19.22], [3.54, 7.09, 7.1], [-5.32, 5.32, 8.74], [3.55, 7.09, 10.58], [-5.32, 5.32, 12.35], [0.0, 0.0, 14.12], [-5.33, 5.31, 15.79], [-0.05, 0.14, 17.6], [-5.33, 5.38, 19.64], [-0.0, 3.54, 7.1], [1.77, 5.32, 8.74], [-0.0, 3.55, 10.58], [1.77, 5.32, 12.35], [-0.0, 3.55, 14.12], [1.77, 5.42, 15.91], [0.15, 3.61, 17.58], [2.23, 5.2, 19.29], [-0.0, 7.09, 7.1], [-1.77, 1.77, 8.74], [-0.0, 7.09, 10.58], [-1.77, 1.77, 12.35], [-0.0, 7.09, 14.12], [-1.86, 1.77, 15.92], [0.01, 7.09, 18.23], [-1.68, 2.22, 19.26], [0.0, 7.11, 31.3], [-2.66, 6.23, 29.31], [-0.0, 7.12, 27.33], [-2.65, 6.19, 25.36], [-0.0, 7.16, 23.35], [-2.89, 6.68, 21.32], [-1.77, 3.56, 31.3], [-4.43, 2.68, 29.31], [-1.78, 3.57, 27.33], [-4.48, 2.68, 25.4], [-1.8, 3.52, 23.57], [-4.01, 2.93, 21.3], [-3.55, 8.88, 31.3], [0.88, 4.46, 29.31], [-3.55, 8.89, 27.33], [0.91, 4.47, 25.36], [-3.54, 8.88, 23.57], [0.38, 4.25, 21.34], [-5.32, 5.34, 31.3], [-0.89, 0.91, 29.31], [-5.32, 5.34, 27.33], [-0.89, 0.93, 25.4], [-5.33, 5.34, 23.37], [-0.68, 0.44, 21.33]], "relaxed_positions_A": [[-3.55, 3.54, 7.1], [-1.77, 5.32, 8.74], [-3.55, 3.55, 10.58], [-1.77, 5.32, 12.35], [-3.55, 3.55, 14.12], [-1.68, 5.32, 15.95], [-3.69, 3.54, 17.54], [-1.87, 4.9, 19.23], [-3.55, 7.09, 7.1], [-1.77, 8.87, 8.74], [-3.55, 7.09, 10.58], [-1.77, 8.87, 12.35], [-3.55, 7.09, 14.12], [-1.77, 8.78, 15.94], [-3.54, 6.95, 17.53], [-2.19, 8.95, 19.23], [3.54, 7.09, 7.1], [-5.32, 5.32, 8.74], [3.55, 7.09, 10.58], [-5.32, 5.32, 12.35], [0.0, 0.0, 14.12], [-5.33, 5.32, 15.77], [-0.01, 0.15, 17.55], [-5.32, 5.34, 19.57], [-0.0, 3.54, 7.1], [1.77, 5.32, 8.74], [-0.0, 3.55, 10.58], [1.77, 5.32, 12.35], [0.0, 3.55, 14.12], [1.77, 5.41, 15.93], [0.15, 3.56, 17.54], [2.22, 5.22, 19.26], [-0.0, 7.09, 7.1], [-1.77, 1.77, 8.74], [-0.0, 7.09, 10.58], [-1.77, 1.77, 12.35], [0.0, 7.09, 14.12], [-1.86, 1.77, 15.94], [0.01, 7.09, 18.16], [-1.68, 2.22, 19.25], [-0.01, 7.1, 31.17], [-2.67, 6.22, 29.19], [-0.01, 7.11, 27.21], [-2.63, 6.18, 25.31], [-0.01, 7.12, 23.32], [-2.95, 6.69, 21.27], [-1.78, 3.56, 31.17], [-4.44, 2.67, 29.19], [-1.78, 3.56, 27.21], [-4.48, 2.64, 25.32], [-1.78, 3.54, 23.57], [-3.96, 2.95, 21.27], [-3.55, 8.87, 31.17], [0.88, 4.45, 29.19], [-3.56, 8.88, 27.21], [0.91, 4.48, 25.31], [-3.55, 8.88, 23.57], [0.39, 4.17, 21.27], [-5.33, 5.33, 31.17], [-0.9, 0.9, 29.19], [-5.33, 5.33, 27.21], [-0.93, 0.94, 25.32], [-5.34, 5.33, 23.42], [-0.61, 0.41, 21.27]], "largest_force_eV_per_A": 0.038}, "run_times": ["structure search with the learned potential PET-MAD and D3 (64 atoms): 112 s on 16 vCPUs (AMD EPYC).", "r²SCAN+rVV10 relaxation of a slab in our DFT code, 5 runs (40 to 64 atoms): 28 to 347 s each on 16 vCPUs (AMD EPYC, Intel Xeon).", "r²SCAN+rVV10 single point of a slab in our DFT code, 4 runs (40 to 64 atoms): 42 to 98 s each on 16 vCPUs (AMD EPYC, Intel Xeon).", "r²SCAN+rVV10 single point of a slab in our DFT code, 3 runs (24 to 40 atoms): 43 to 98 s each on 16 vCPUs (AMD EPYC, Intel Xeon).", "r²SCAN+rVV10 relaxation of a slab in our DFT code, 2 runs (24 atoms): 46 to 134 s each on 16 vCPUs (AMD EPYC)."]}